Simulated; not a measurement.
{"material": "Fm-3m Al(111) on P6₄22 TaSi₂(0001)", "family": "joints between two conductors", "design": {"substrate": "TaSi2", "film": "Al", "fit": 1}, "method": "One abrupt interface between two stoichiometric slabs in vacuum, at 0 K, with the film strained to the substrate. Indices are on the axes of each space group's standard setting. Each crystal was relaxed beforehand in r²SCAN+rVV10 in VASP. The learned potential PET-MAD ranked its faces and endings, and with D3 chose the arrangement, and but for magnetic metals and some other magnets set the film's thinning and inner displacements and each slab's far face, which DFT holds as they are. r²SCAN+rVV10 in our DFT code (PAW, 480 eV, dipole correction) relaxed up to 6 Å on each side of the interface, and the same atoms of each slab alone, for up to three pairs of endings. The values are those of the pair with the highest work of separation less the cost of its two cuts, which is the potential's less what the bare slabs gain in DFT.", "check_against_measurements": {"summary": "The works were compared with published values for 30 pairs. The 6 pairs of solid elements, whose values rest on estimated surface energies, were 0.27 J/m² off (root mean square), but the 24 of a metal on a carbide, nitride or boride, mostly measured as liquid drops and then raised by 28% (the median by which the solid metals' calculated surface energies exceed their liquids' measured surface tensions), were 1.3 J/m² too high on average, and their differences hardly beat predicting none (1.15 against 1.26 J/m²). The work functions of 41 faces, nearly all of elements, were 0.31 eV off, and 0.11 eV too low on average. Works between other compounds, and the distance, are unchecked. About a fifth of the library was added after this comparison: most of its magnets, ordered alloys and semimetals, every crystal of over 24 atoms, and those with Pr, Nd or a noble gas.", "properties": {"work of separation": {"bar": "missed, with an error in a change of 1.18 J/m², against a bar of 0.45 and 1.44 for predicting no change", "least_change_taken_as_resolved": "1.45 J/m²"}, "contact potential": {"bar": "missed, with an error in a change of 0.41 eV, against a bar of 0.30 and 0.82 for predicting no change", "least_change_taken_as_resolved": "0.45 eV"}}}, "warnings": ["Nothing tests how far the two crystals would react in time, or whether this interface could be grown. Other faces, endings or oxygen contents can give very different values."], "substrate": {"formula": "TaSi2", "space_group": "P6_422", "lattice_lengths_A": [4.767, 4.767, 6.553], "face": "(0001)", "cells_in_the_ending": 1, "outer_planes_before_relaxing": "TaSi₂, TaSi₂ at 2.2 Å", "on_the_relaxed_bare_face": "each element's outermost atom lies at a depth of 0.0 Å for Si and 0.2 Å for Ta", "bare_work_function_eV": 4.25}, "film": {"formula": "Al", "space_group": "Fm-3m", "lattice_lengths_A": [3.978, 3.978, 3.978], "face": "(111)", "cells_in_the_ending": 1, "outer_planes_before_relaxing": "Al, Al at 2.3 Å", "note": "The lattice lengths are the unstrained crystal's, and the bare levels the strained film's.", "bare_work_function_eV": 4.04}, "fit": "3 cells of Al(111) on 1 of TaSi₂(0001), with [11-2] along [11-20], in 19.7 Å² and 36 atoms; the film is strained by −2.1% and −2.1% in the plane and +1.9% along its normal", "values": {"work_of_separation_J_per_m2": 3.3, "shortest_distance_across_A": 2.72, "contact_potential_eV": -0.21}, "standard_errors": {}, "definitions": {"work_of_separation_J_per_m2": "The energy to part the interface into two relaxed slabs, with the film still strained.", "shortest_distance_across_A": "The shortest distance between an atom of the substrate and one of the film.", "contact_potential_eV": "The film's work function less the substrate's, on the bare faces that join."}, "search": ["the learned potential PET-MAD, with D3's dispersion, relaxed 32 placings, and has a work of separation of 3.42 J/m² for this one", "TaSi₂ ends, before relaxing and in one cell of its face, in TaSi₂, TaSi₂ at 2.2 Å"], "other_endings": [], "bonding": "shortest distance across 2.72 Å (Al–Si, the film's atom first); contacts within 1.17 times their covalent radii and 0.7 Å of both atoms' shortest: Al–Ta 15.2 per nm² at 2.79–2.81 Å", "structure": {"cell_A": [[4.767, 0.0, 0.0], [-2.384, 4.129, 0.0], [0.0, 0.0, 38.4]], "symbols": "Ta Si Si Ta Si Si Ta Si Si Ta Si Si Ta Si Si Ta Si Si Al Al Al Al Al Al Al Al Al Al Al Al Al Al Al Al Al Al", "substrate_atoms": 18, "positions_from_the_learned_potential_A": [[1.19, 2.06, 6.91], [-1.23, 3.4, 6.8], [3.61, 0.73, 6.8], [2.38, 0.0, 9.0], [2.39, 2.82, 9.01], [-0.0, 1.31, 9.01], [3.58, 2.06, 11.17], [1.24, 3.47, 11.17], [1.14, 0.67, 11.17], [1.19, 2.06, 13.35], [-1.25, 3.47, 13.34], [3.63, 0.66, 13.34], [-0.0, 4.13, 15.51], [2.39, 2.82, 15.51], [-0.0, 1.3, 15.51], [-1.19, 2.07, 17.66], [1.22, 3.44, 17.72], [1.18, 0.72, 17.72], [1.21, 0.71, 31.6], [-0.38, 3.47, 29.24], [2.8, 0.72, 26.91], [1.21, 0.72, 24.57], [-0.38, 3.47, 22.24], [2.8, 0.73, 19.93], [-1.17, 2.09, 31.6], [-0.38, 0.72, 29.24], [0.41, 2.1, 26.91], [-1.18, 2.1, 24.57], [-0.38, 0.71, 22.25], [0.42, 2.12, 19.93], [1.21, 3.46, 31.6], [2.01, 2.09, 29.24], [-1.97, 3.47, 26.91], [1.21, 3.47, 24.57], [2.0, 2.09, 22.25], [-1.96, 3.48, 19.93]], "relaxed_positions_A": [[1.19, 2.06, 6.91], [-1.23, 3.4, 6.8], [3.61, 0.73, 6.8], [2.38, 0.0, 9.0], [2.39, 2.82, 9.01], [-0.0, 1.31, 9.01], [3.58, 2.06, 11.17], [1.24, 3.47, 11.17], [1.14, 0.67, 11.17], [1.19, 2.07, 13.36], [-1.25, 3.47, 13.36], [3.63, 0.66, 13.36], [0.0, 4.13, 15.54], [2.39, 2.84, 15.54], [-0.0, 1.3, 15.54], [-1.19, 2.07, 17.68], [1.22, 3.43, 17.78], [1.18, 0.73, 17.78], [1.19, 0.66, 31.75], [-0.4, 3.41, 29.39], [2.77, 0.67, 27.06], [1.18, 0.67, 24.72], [-0.39, 3.45, 22.34], [2.8, 0.72, 19.99], [-1.2, 2.03, 31.75], [-0.4, 0.66, 29.39], [0.39, 2.04, 27.06], [-1.2, 2.04, 24.72], [-0.39, 0.71, 22.35], [0.4, 2.09, 20.0], [1.19, 3.41, 31.75], [1.98, 2.04, 29.39], [-2.0, 3.42, 27.06], [1.18, 3.42, 24.72], [2.0, 2.08, 22.35], [-1.95, 3.45, 20.0]], "largest_force_eV_per_A": 0.013}, "run_times": ["structure search with the learned potential PET-MAD and D3 (36 atoms): 84 s on 16 vCPUs (AMD EPYC).", "r²SCAN+rVV10 relaxation of a slab in our DFT code, 3 runs (18 to 36 atoms): 22 to 58 s each on 16 vCPUs (AMD EPYC).", "r²SCAN+rVV10 single point of a slab in our DFT code, 3 runs (18 to 36 atoms): 10 to 27 s each on 16 vCPUs (AMD EPYC, Intel Xeon)."]}